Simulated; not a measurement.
{"formula": "HgPdIr2O6", "space_group": "Cmmm", "property": "optical response and colour of a metal", "method": {"name": "r²SCAN", "program": "dft", "known_error": "In our tests on 21 metals, its reflectance near 633 nm missed the measured one by 4 percentage points in the median, but by 19 to 28 in copper, TiN and AuAl₂, and in an earlier test by 38 in VN."}, "notes": ["The spectrum is that of independent particles, without local fields or spin–orbit coupling. The free electrons' damping isn't calculated, but taken as 0.1 eV. The transitions between bands are smeared by 0.1 eV, and their lifetimes, which would smooth peaks and dips, are left out.", "A reflectance is a flat surface's at normal incidence, and the colour is that of its mirror reflection in daylight. They and ε are means over polarisations. The film is free-standing and has that mean ε, and the sunlight is AM1.5G. The sphere is far smaller than the wavelength, and a value for a range is a mean over photon energy.", "The lowest plasmon is taken as the first energy at which ε₁ rises through zero with an ε₂ under 2, or under 5 if that zero is sharp. The strongest peak of energy loss can lie far higher."], "caution": "The crystal's structure or ground state is in some doubt; see the notes after the results.", "values": {"unscreened_plasma_energy_of_free_electrons_eV": 2.23, "least_unscreened_plasma_energy_over_polarisations_eV": 1.67, "polarisation_of_plasmon_and_onset": "along a", "lowest_plasmon_eV": 1.53, "interband_onset_eV": null, "width_of_clear_window_above_plasmon_eV": 0.0, "reflectance_percent": {"450 nm": 36, "550 nm": 38, "633 nm": 32, "650 nm": 30}, "permittivity_at_633_nm": {"ε1": 11, "ε2": 6.5}, "interband_ε2": {"0.5 eV": 25, "0.75 eV": 13, "1 eV": 6.0, "1.25 eV": 6.3, "1.5 eV": 4.4, "2 eV": 7.3, "3 eV": 8.4, "5 eV": 5.8}, "colour_CIELAB": {"L*": 67, "a*": -7, "b*": 0, "C*": 7}, "sunlight_absorbed_by_an_opaque_piece_percent": 63, "daylight_through_a_10_nm_film_percent": 39, "width_of_hyperbolic_range_eV": 0.04, "absorption_of_a_small_sphere_in_water_um2_per_um3": {"400 to 700 nm": 14, "700 to 1350 nm": 9.4}, "mean_interband_ε2_from_800_to_2500_nm": 9.8}, "structure": {"cell": {"a": 7.185, "b": 10.555, "c": 3.122}, "sites": [["Hg", "2a", 0, 0, 0], ["Pd", "2b", 0.5, 0, 0], ["Ir", "4f", 0.25, 0.25, 0.5], ["O", "4j", 0, 0.1831, 0.5], ["O", "8p", 0.2036, 0.3676, 0]], "relaxed_in": "r²SCAN", "starting_structure": "a calculated one from the Open Quantum Materials Database"}, "ground_state": {"method": "r²SCAN", "program": "dft", "energy_above_hull_meV_per_atom": 31, "magnetic_order": "none"}, "notes_on_the_results": {"notes": ["The free electrons' plasma energy is 2.23 eV (2.7 along a, 2.2 along b and 1.7 along c). The plasmon is given for light polarised along a, where the crystal conducts best. With the transitions between bands, the lowest plasmon lies at 1.53 eV, where that polarisation's ε₁ rises through zero and ε₂, with the free electrons' part, is 3.8. With such a loss a zero counts only if its width is under a fifth of its energy, and this one's width is 0.30 eV. By axis, the lowest plasmons are: 1.53 eV along a, none under 8 eV (a zero at 0.95 eV is too damped) along b and none under 8 eV (a zero at 0.33 eV is too damped) along c.", "Up to 8 eV, the mean ε₂ of the transitions between bands has local peaks of 12 at 2.4 eV and 7.1 at 4.8 eV. For light polarised along a, the ε₂ of the transitions between bands is already over 1 at 0.3 eV, the lowest energy that is looked at, so no onset is given. It is over 1 at the plasmon, so no clear window, in which it would stay under 1, opens there.", "At 633 nm, by axis, ε is 5.8 + 5.3i along a, 18 + 11i along b and 8.6 + 3.5i along c. Depending on the polarisation, it reflects 26% along a, 42% along b and 27% along c, a contrast of 17 points by the unrounded values.", "Between 0.5 and 5 eV, a small sphere of it in water absorbs with its most prominent peak at 1.45 eV, where its cross-section for each volume is 14 μm² per μm³ and ε is −2.1 + 4.7i for the polarisation that absorbs most. By 5 eV that cross-section has risen further, to 50. The sphere's plasmon needs ε₁ near −3.5 and a small ε₂.", "From 0.85 eV to 1.53 eV, ε₁ is negative for one polarisation and positive for another, and that is the widest of several such stretches. But to count as hyperbolic it has to be larger in size than ε₂ in both, and no such range is 0.05 eV wide. Within that stretch it comes nearest at 1.00 eV, where ε is −11 + 10i along a, 2.4 + 4.7i along b and 5.1 + 4.7i along c.", "The remaining notes are on the crystal's structure and ground state.", "Spin–orbit coupling takes the ground state's density of states at the Fermi level from 0.51 to 0.30 per eV per atom. So large a change may come from a sharp peak, and is then unreliable."]}, "run_times": {"this_property": ["r²SCAN single point with independent-particle optics (10 atoms, 480 k-points, 240-point k-mesh for the optics, 109 bands, k·p interpolation between the k-points): 70 s on 4 vCPUs (Intel Xeon)."]}}